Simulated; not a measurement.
{"formula": "CuS", "space_group": "P6_3/mmc", "property": "surface energy and work function", "of": {"face": "(1 0 -1 1)", "termination": "CuS, with Cu at 0.64 Å beneath it as cut"}, "method": {"name": "r²SCAN on a slab", "program": "dft", "known_error": "In our r²SCAN tests, work functions were 0.2 eV too low on average and up to 0.7 (37 faces of 16 crystals), and five elements' mean surface energies within 21% of measurement; compounds' are untested."}, "notes": ["The surface stress is rough: in our test on one face of a metal, it went from 0.8 to 1.9 N/m with the mesh and the thickness.", "The cut breaks 9.5 Cu–S (2.18 to 2.29 Å) and 1.6 S–S (2.10 Å) bonds per nm², for the two new faces together.", "The slab is bare and stoichiometric. A learned potential (PET-OMat) chose its cut and starting positions, from which r²SCAN relaxed it, with its middle held. A reconstruction may have been missed, and no other thickness was tried.", "The remaining notes are on the crystal's structure and ground state.", "A real form can lie above another if it is made at high pressure or temperature. DFT can also misrank two forms, as r²SCAN puts rutile above anatase, and hcp Co above bcc."], "caution": "Some of these results are doubtful; see the notes after them.", "values": {"surface_energy_J_per_m2": 0.66, "work_function_eV": 5.63, "tensile_surface_stress_averaged_over_directions_N_per_m": 1.0, "outer_atoms_move_out_from_slab_middle_A": {"Cu": -1.25, "S": -0.45}}, "structure": {"cell": {"a": 3.771, "c": 16.34}, "sites": [["Cu", "2c", "1/3", "2/3", 0.25], ["Cu", "4f", "1/3", "2/3", 0.6071], ["S", "2d", "1/3", "2/3", 0.75], ["S", "4e", 0, 0, 0.0643]], "relaxed_in": "r²SCAN", "starting_structure": "a measured one from the Crystallography Open Database", "slab": {"atoms": 48, "thickness_A": 12.8, "surface_cell": {"a": 3.77, "b": 16.77, "gamma": 83.5}}}, "ground_state": {"method": "r²SCAN", "program": "dft", "energy_above_hull_meV_per_atom": 8, "magnetic_order": "none"}, "notes_on_the_results": {"notes": ["Relaxing forms new Cu–S bonds of 2.26 Å in place of severed ones.", "It moves Cu atoms by up to 1.5 Å, so the values are of a face that has rearranged, and may no longer end as it was cut.", "Another cut of this face gives 0.57 J/m², as the mean of its two sides.", "Another cut of this face gives 0.54 J/m², as the mean of its two sides.", "The remaining notes are on the crystal's structure and ground state.", "The crystal lies 8 meV per atom above another structure of this formula, one from our own calculations in space group R-3m."]}, "run_times": {"this_property": ["The learned potential PET-OMat, first guess at the structure, which DFT may not use (12 atoms): 8 s on 4 vCPUs (AMD EPYC).", "The learned potential PET-OMat, screening and relaxations of candidate slabs, 4 runs (at most 112 atoms): from 52 s (1 face) to 7.2 min (14 faces) on 16 vCPUs, summing to 14 min.", "r²SCAN relaxation in a fixed cell, 5 runs (cell with vacuum): from 10 s (12 atoms, 100 k-points, 4 steps) to 3.6 min (96 atoms, 20 k-points, 4 steps) on 16 vCPUs (AMD EPYC), summing to 10 min.", "r²SCAN single point, 2 runs (12 atoms): 27 s (225 k-points, cell with vacuum) and 27 s (900 k-points) on 4 vCPUs (AMD EPYC).", "r²SCAN single point, 6 runs: from 45 s (12 atoms, 1,260 k-points) to 2.7 min (48 atoms, 60 k-points, cell with vacuum) on 16 vCPUs (AMD EPYC), summing to 12 min.", "Together these used 9.6 vCPU-hours.", "These runs were for 5 cuts of its faces together."]}}